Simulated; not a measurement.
{"formula": "ScPd2Zn", "space_group": "I4/mmm", "property": "Bader charges", "method": {"name": "r²SCAN, with Bader's analysis of the density", "program": "our DFT code", "known_error": "In our tests on over 100 crystals, our DFT code's and VASP's mean charges of an element differed by 0.01 e in the median, and by about 0.3 e at most, in perchlorates, where our DFT code's match a calculation with all the electrons."}, "notes": ["A Bader charge is not an oxidation state: in a salt it's usually smaller, and in an alloy it also counts how the atoms share the space.", "Our own script averages the atoms' charges, and gives any maximum of the density on a bond between two like atoms of a non-metal or metalloid to those atoms.", "Electrons between the atoms, as in an electride, count as an atom's unless the density has a maximum there."], "values": {"mean_charges_e": {"Sc": 1.62, "Pd": -0.86, "Zn": 0.1}, "mean_basin_volumes_Å3": {"Sc": 10.0, "Pd": 19.4, "Zn": 13.6}}, "structure": {"cell": {"a": 4.116, "c": 7.365}, "sites": [["Sc", "2a", 0, 0, 0], ["Pd", "4d", 0, 0.5, 0.25], ["Zn", "2b", 0, 0, 0.5]], "relaxed_in": "r²SCAN", "starting_structure": "a calculated one from the Open Quantum Materials Database"}, "ground_state": {"method": "r²SCAN", "program": "our DFT code", "energy_above_hull_meV_per_atom": 0, "magnetic_order": "none"}, "run_times": {"this_property": ["Our DFT code, r²SCAN single point with Bader charges (4 atoms, 3,456 k-points): 20 s on 4 vCPUs (AMD EPYC)."]}}